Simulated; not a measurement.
{"formula": "RbLiNpBr5", "space_group": "C2/c", "property": "magnetic ground state among collinear orders", "method": {"name": "r²SCAN+rVV10", "program": "dft", "known_error": "On compounds of Ce, Yb and the actinides in our tests, it told rightly whether a magnet has a net moment or is an antiferromagnet in 29 of 41, and gave moments to 30 of 43 that have no magnetic order."}, "notes": ["The moments are spins alone, and a site's is that within a sphere whose radius is about 0.4 of its atom's shortest bond.", "The values with spin–orbit coupling rest on a further run, with no atom moved and the spins started along c. All the others leave it out. A small change in an actinide's spin doesn't show that the coupling matters little.", "A partly filled 5f shell has several states in r²SCAN, and a calculation can end in one that is up to 0.1 eV per atom above the lowest, with another gap and another ranking of the magnetic orders.", "The moments on neptunium are the spins alone, without the orbital moment, which opposes the spin and is usually as large or larger. The real moments on neptunium, and their order, may be quite different, or they may vanish.", "r²SCAN puts the filled 5f levels of neptunium too high and the empty ones too low, so the real gap may be much wider than r²SCAN's, as it was by 1.5 to 2 eV in our tests of three dioxides.", "With spin–orbit coupling a gap in r²SCAN+rVV10 is usually too narrow, so it needn't be nearer the real one than the gap without."], "caution": "Some of these results are doubtful; see the notes after them.", "structure": {"cell": {"a": 9.115, "b": 12.79, "c": 10.302, "beta": 109.98}, "sites": [["Rb", "4e", 0, 0.3653, 0.25], ["Li", "4e", 0, 0.6877, 0.25], ["Np", "4a", 0, 0, 0], ["Br", "4e", 0, 0.1012, 0.25], ["Br", "8f", 0.1217, 0.2, 0.617], ["Br", "8f", 0.1845, 0.4242, 0.9465]], "relaxed_in": "r²SCAN+rVV10", "starting_structure": "a calculated one from the Alexandria database"}, "values": {"magnetic_order": "antiferromagnetic", "kind_of_order_is_decided_in_this_method": false, "net_moment_μB_per_formula_unit": 0.0, "site_moments_μB": {"Np": [3.76, -3.76]}, "with_spin_orbit": {"sizes_of_spin_moments_μB": {"Np": 3.63}}, "without_it_on_the_same_k_points": {"sizes_of_spin_moments_μB": {"Np": 3.76}}, "list_of_orders": [{"order": "the ground state's order (spins opposed in all of the Np–Np pairs at 5.15 Å and none at 7.85 Å)", "energy_meV_per_magnetic_atom": -0.3}, {"order": "spins opposed in all of the Np–Np pairs at 5.15 Å and half at 7.85 Å", "energy_meV_per_magnetic_atom": -0.3}, {"order": "spins opposed in all of the Np–Np pairs at 5.15 Å and all at 7.85 Å", "energy_meV_per_magnetic_atom": -0.2}, {"order": "spins opposed in half of the Np–Np pairs at 5.15 Å and none at 7.85 Å", "energy_meV_per_magnetic_atom": -0.1}, {"order": "parallel spins", "energy_meV_per_magnetic_atom": 0}]}, "ground_state": {"method": "r²SCAN+rVV10", "program": "dft", "energy_above_hull_meV_per_atom": 71}, "notes_on_the_results": {"notes": ["By their coarse meshes of k-points, the list's energies can be several meV off.", "The lowest orders that were compared lie within 1 meV per magnetic atom of each other, so in this method the crystal would order only below about 10 K, if at all, unless other pairs of spins couple more strongly.", "The magnetic order is undecided, since the lowest states are too close to rank with confidence. One of them has a net moment of 4.0 μB per formula unit, and the values are for another. Spins are opposed in all of the Np–Np pairs at 5.15 Å. The spins form alternating (001) layers, 4.8 Å apart.", "This is the lowest state found from seven collinear starts. The list's distances and energies, per Np, are from rougher runs with fewer k-points, on the structure relaxed from parallel spins. With the full k-points, and relaxed only where that promised a gain, this state lies 0.3 meV per Np below parallel spins. Relaxing this order promised next to no gain, so its structure is the one to which the parallel start relaxed. The gap depends on the order: in r²SCAN+rVV10 and on the same k-points, another state, with a net moment of 4.0 μB per formula unit, has a gap that is 0.10 eV narrower. The list leaves out further states, from −0.1 up."]}}